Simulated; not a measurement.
{"film": "amorphous Na₂Si₂O₅", "guest": "Be", "method": "Plane-wave PAW DFT in our DFT code, at Γ, in fixed periodic cells with one added atom of the guest. Many starts were proposed by a learned potential, and r²SCAN found every structure here, with a cutoff of 330 eV, coarse grids and a held total spin. Energies are single points at those structures, with a free spin and the program's search for lower electronic states, in r²SCAN, r²SCAN+rVV10 and PBEsol at 570 eV, and in HSE06 and DD-PBE0 at 510 eV. (The cutoffs are smooth, and the program's warnings quote their upper ends, 10% higher.) Another method may prefer another site, spin or path than r²SCAN's. DD-PBE0 is PBE0 with 1/ε∞ of exact exchange, here 0.44. A full shell with a wide gap was tested for a magnetic state only in r²SCAN. There is no spin–orbit coupling, and no thermal or zero-point term. A cell's highest filled and lowest empty Kohn–Sham levels are given where they lie at the guest, shifted for its images, which can put them outside the gap.", "cells": "The film is modelled by 6 periodic cells, with no surface, which were chosen from 8 for a low energy, a wide gap and few dangling bonds. First the learned potential PET-MAD-S 1.6 quenched them from the melt at a median rate of about 70 K/ps, with springs to keep hot anions from pairing. r²SCAN, in an earlier build of our DFT code, then aged each by keeping whichever of over 100 local disturbances lowered it, and r²SCAN+rVV10 relaxed it to zero stress. This record uses 2 of them.", "check_against_measurements": "We found no measured energy of solution or charge level to check these against. Ten ions' bonds in silica, two silicate glasses and As₂Se₃ were a mean of 3.7% from those in X-ray absorption, and mostly too long, which missed our mark of 3%. The measured ions have compensating charges nearby, which these lack, and six are in a glass of another composition.", "known_errors": "Cells scatter by a median 0.14 eV, and in 10 trials another seed's first search moved the stablest energy by a mean of 0.15 eV (each about 6% of a typical one), and at worst by 0.65 eV. In cells four times as large, 9 energies at charge +1 moved by a mean of 0.02 eV (about 1%), 16 at +2 by 0.10 eV (2%), and 10 at higher charges by 0.25 eV (5%), and at worst by 0.53 eV. About a tenth of charged sites have a potential that is centred away from the guest, and can be further off. VASP's r²SCAN, at the same structures, differed from 21 energies of solution by a mean of 0.04 eV (1.5%). A search twice as hard found a site over 0.1 eV lower for 16 of 81 charges, and ended that much higher for 3. Real films have rarer and deeper sites, and other defects, than a few small cells do, and their density may differ.", "film_alone": {"atoms_in_a_cell": {"Na": 24, "O": 60, "Si": 24}, "density_g_per_cm3": 2.49, "r²SCAN_permittivity_at_Γ_as_a_median_of_three_cells": {"static": 5.92, "optical": 2.27}, "gap_at_Γ_eV": {"r²SCAN": 4.28, "r²SCAN+rVV10": 4.16, "PBEsol": 3.69, "HSE06": 5.36, "DD-PBE0": 8.0}}, "definitions": "An energy of solution is that of moving one atom from its own crystal (hcp Be, relaxed in each semilocal method on a dense mesh), or from the vacuum, to the lowest site found in a cell. Any electrons go to or from the middle of that method's gap. A real contact sets another Fermi level, and each eV higher adds the charge × 1 eV, so a negative energy needn't mean that the metal dissolves. A charge is the whole cell's, and needn't be the guest's oxidation state. Its images are corrected by Kumagai and Oba's scheme. Charges from 0 to +2 were tried. A learned potential relaxed over 100 starts in a cell, in its voids and its bonds, and at each charge r²SCAN relaxed the lowest few and some others. In cell 1 r²SCAN also started from low sites found there for Co, Cu and W. In cell 2 r²SCAN also started from low sites found there for Ge, Zn and W. The guest replaces no atom, so a slow reaction with the film could end lower. A charge has values only if r²SCAN leaves no loose electron, hole or spin in the film in at least half of the cells, though the film's own bonds may take up or give a pair of electrons. A level under 0 or over the gap lies in a band. Two of the film's atoms count as bonded up to 0.33 Å over their covalent radii's sum, unless both are Si, Ge, B or P and they share two or more N, O or C neighbours. A bond is listed as broken or made only if their distance also changes by over 0.5 Å, and a metal's contacts with metals, Si or Ge aren't listed.", "stablest_charge_at_mid-gap": {"r²SCAN": "+2", "r²SCAN+rVV10": "+2", "PBEsol": "+2", "HSE06": "+2", "DD-PBE0": "+2"}, "its_mean_energy_of_solution_eV": {"from_its_crystal": {"r²SCAN": -2.69, "r²SCAN+rVV10": -2.83, "PBEsol": -2.67}, "from_the_free_atom": {"r²SCAN": -6.49, "r²SCAN+rVV10": -6.72, "PBEsol": -6.65, "HSE06": -6.99, "DD-PBE0": -7.62}}, "mean_charge_levels_over_the_valence_edge_eV": {"r²SCAN": {"+2/0": 3.25}, "r²SCAN+rVV10": {"+2/0": 3.22}, "PBEsol": {"+2/0": 2.95}, "HSE06": {"+2/0": 4.14}, "DD-PBE0": {"+2/0": 5.8}}, "methods_agree_on": {"the_stablest_charge": true, "the_sign_from_its_crystal": true, "the_sign_from_the_free_atom": true}, "by_charge": {"0": {"mean_from_its_crystal_eV": {"r²SCAN": -0.47, "r²SCAN+rVV10": -0.55, "PBEsol": -0.46}, "mean_from_the_free_atom_eV": {"r²SCAN": -4.27, "r²SCAN+rVV10": -4.43, "PBEsol": -4.45, "HSE06": -4.08, "DD-PBE0": -4.01}, "r²SCAN_lowest_sites": {"cell 1": {"from_its_crystal_eV": -0.72, "film's_bonds_changed": {"broken": {"Na–O": 4, "Si–O": 2}, "made": {"Na–O": 3, "Si–O": 1}}, "neighbours_Å": "O 1.53, O 1.55, O 1.55", "guest's_Bader_charge_e": 1.76, "cell's_moment_μB": 0, "highest_filled_level": {"over_the_film's_valence_edge_eV": 1.56, "share_on_the_guest": 0.0}, "atoms_within_3.6_Å_of_the_guest_xyz": "O -0.10 -1.36 0.69; O 1.26 0.30 -0.84; O -1.20 0.98 0.13; Si -1.65 -1.94 0.39; Si 2.25 1.55 -0.50; O -1.62 -1.83 -1.32; Si -2.05 1.69 -1.00; Na 2.45 -1.54 0.14; O 1.25 2.84 -0.24; Na 1.26 -0.91 -2.84; Na -2.02 0.90 2.39; O -2.42 0.75 -2.27; Na 0.61 -2.13 2.61; O 3.19 1.32 0.73; O -1.14 2.90 -1.66; O 0.14 0.96 3.40"}, "cell 2": {"from_its_crystal_eV": -0.23, "film's_bonds_changed": {"broken": {"Na–O": 6, "Si–O": 2}, "made": {"Na–O": 7, "Si–O": 1}}, "neighbours_Å": "O 1.60, O 1.64, O 1.64, O 1.78, Na 2.61", "guest's_Bader_charge_e": 1.77, "cell's_moment_μB": 0, "atoms_within_3.6_Å_of_the_guest_xyz": "O -0.22 1.39 -0.76; O -1.32 -0.89 -0.35; O 1.39 -0.83 -0.31; O 0.00 0.39 1.74; Na -2.34 1.04 0.49; Na 2.29 0.81 1.23; Na 0.11 -2.82 -0.14; Si -0.15 2.88 -0.17; Si -1.94 -1.14 -1.82; Si 2.19 -1.32 -1.63; Si -0.15 -0.14 3.23; O -1.74 0.18 -2.84; O 1.29 -0.79 -2.98; O 1.35 3.07 0.53; Na 0.38 1.76 -2.91; O -0.91 -2.29 -2.53; O -1.35 3.17 0.84"}}}, "+2": {"mean_from_its_crystal_eV": {"r²SCAN": -2.69, "r²SCAN+rVV10": -2.83, "PBEsol": -2.67}, "mean_from_the_free_atom_eV": {"r²SCAN": -6.49, "r²SCAN+rVV10": -6.72, "PBEsol": -6.65, "HSE06": -6.99, "DD-PBE0": -7.62}, "r²SCAN_lowest_sites": {"cell 1": {"from_its_crystal_eV": -2.52, "charge_correction_in_that_eV": 1.16, "film's_bonds_changed": {"broken": {"Na–O": 8}, "made": {"Na–O": 6}}, "neighbours_Å": "O 1.62, O 1.63, O 1.69, O 1.73", "guest's_Bader_charge_e": 1.77, "cell's_moment_μB": 0, "atoms_within_3.6_Å_of_the_guest_xyz": "O -1.03 -0.82 -0.95; O 1.08 -1.02 0.67; O 0.95 1.08 -0.90; O -1.00 0.68 1.23; Si 1.27 -0.94 2.26; Si -1.72 -0.22 -2.24; Si 0.50 1.64 -2.33; Na -1.65 -2.25 0.88; Si -1.17 0.18 2.75; Na 2.97 -0.32 -0.51; O -0.22 -1.17 2.94; Na 1.79 2.43 1.03; O -0.58 0.65 -3.07; O 1.68 0.57 2.77; Na -1.50 3.01 0.89; Na -0.37 -2.84 -2.02; O -2.96 0.80 -1.84"}, "cell 2": {"from_its_crystal_eV": -2.87, "charge_correction_in_that_eV": 0.88, "film's_bonds_changed": {"broken": {"Na–O": 28, "Si–O": 1}, "made": {"Na–O": 28, "Si–O": 1}}, "neighbours_Å": "O 1.60, O 1.64, O 1.65, O 1.72", "guest's_Bader_charge_e": 1.78, "cell's_moment_μB": 0, "atoms_within_3.6_Å_of_the_guest_xyz": "O 0.39 1.50 0.40; O 0.60 -0.98 1.17; O 0.55 -0.45 -1.49; O -1.72 -0.08 -0.14; Na -1.32 -2.35 0.65; Na -0.47 1.67 -2.21; Si 0.13 -1.85 -2.21; Si 1.67 2.39 0.09; Si -3.01 0.36 -0.96; Si 1.18 -1.67 2.46; Na -2.31 0.22 2.32; O -0.61 -2.99 -1.40; Na 3.39 -0.21 0.69; O 1.69 2.63 -1.56"}}}}, "charges_with_no_value": {"+1": "In r²SCAN an electron lies in the film, away from the guest, in most or all of the cells."}, "doubts": ["Some of these results are doubtful; see the notes after them."], "notes_on_the_results": {"doubts": ["At charge 0 in cell 2, in r²SCAN, r²SCAN+rVV10 and PBEsol, an electron lies in the film, away from the guest."]}, "run_times": ["the guest's starting places, by geometry alone, 2 runs: 12 to 13 s each on 4 vCPUs (AMD EPYC 9755).", "relaxations with a learned potential, and not DFT, 12 runs (109 atoms): 8 to 44 s each on one shared H100.", "relaxations at each charge, in r²SCAN at the searches' cutoff, in our DFT code, 2 runs (109 atoms): 44 to 55 s each on one H100.", "relaxations at each charge, in r²SCAN at the searches' cutoff, in our DFT code, 6 runs (109 atoms): 17 to 377 s each on 4 vCPUs (AMD EPYC 9755).", "relaxations of the film with the guest taken out, in r²SCAN at the searches' cutoff, in our DFT code, 4 runs (108 atoms): 237 to 463 s each on 4 vCPUs (AMD EPYC 9755).", "single points in r²SCAN, with the search for lower states, in our DFT code, 4 runs (108 atoms): 51 to 82 s each on 8 vCPUs (AMD EPYC 9755).", "single points in r²SCAN, then r²SCAN+rVV10, then PBEsol, with the search for lower states, in our DFT code, 6 runs (108 to 109 atoms): 43 to 112 s each on 8 vCPUs (AMD EPYC, AMD EPYC 9755).", "single points in HSE06, then DD-PBE0, with the search for lower states, in our DFT code, 2 runs (108 atoms): 13 to 14 s each on one H200.", "single points in HSE06, then DD-PBE0, with the search for lower states, in our DFT code, 4 runs (109 atoms): 15 to 20 s each on one H100.", "the free atom in r²SCAN, in our DFT code (1 atoms): 161 s on 8 vCPUs (AMD EPYC).", "the free atom in r²SCAN+rVV10, in our DFT code (1 atoms): 165 s on 8 vCPUs (AMD EPYC).", "the free atom in PBEsol, in our DFT code (1 atoms): 28 s on 8 vCPUs (AMD EPYC).", "the free atom in HSE06, in our DFT code (1 atoms): 61 s on 8 vCPUs (AMD EPYC).", "the free atom in DD-PBE0, in our DFT code (1 atoms): 37 s on 8 vCPUs (AMD EPYC).", "the guest's own crystal, relaxed in r²SCAN, in our DFT code (2 atoms): 19 s on 8 vCPUs (AMD EPYC).", "the guest's own crystal, relaxed in r²SCAN+rVV10, in our DFT code (2 atoms): 23 s on 8 vCPUs (AMD EPYC).", "the guest's own crystal, relaxed in PBEsol, in our DFT code (2 atoms): 16 s on 8 vCPUs (AMD EPYC)."]}